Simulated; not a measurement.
{"formula": "Hf2SnC", "space_group": "P6_3/mmc", "property": "the thermal expansion, the Grüneisen parameter, and the volume and bulk modulus when warm", "method": {"name": "quasi-harmonic phonons, starting from the crystal as relaxed in r²SCAN", "program": "The DFT code; the learned potential PET-OMAD; the learned potential PET-MAD; the learned potential PET-OMat", "settings": {"functional": "PBEsol", "axes": false}, "run_in": "PBEsol", "by_quantity": ["bulk modulus: PBEsol, Reuss's bound at 300 K, on the crystal relaxed again in that", "Grüneisen parameter: PBEsol, quasi-harmonic to first order, at 300 K, on the crystal relaxed again in that", "heat capacity: PBEsol, quasi-harmonic to first order, at constant pressure, with the electrons' part, if any, at 300 K, on the crystal relaxed again in that", "linear thermal expansion: PBEsol, quasi-harmonic to first order, at 300 K, on the crystal relaxed again in that; a mean over directions", "mean linear thermal expansion: PBEsol, quasi-harmonic to first order, on the crystal relaxed again in that; a mean over directions"], "in_general": "Phonons at a few wavevectors are calculated with the crystal pulled and pushed, after relaxing it in the chosen functional. Grüneisen's relation gives the expansion, at the volume of 0 K. Further anharmonicity and magnetic disorder are left out. For 50 simple crystals at 300 K, PBEsol and r²SCAN were typically 5–10% off measurement, and one time in ten a quarter off (Adachi, 2009; Corruccini and Gniewek, 1961; others). The DFT code gives the forces and stresses. Our own scripts take the compliance and the phonons by finite differences, and sum over the modes. Learned potentials, on structures that they relaxed, usually guide the choice of wavevectors and swelling.", "caveats": ["Learned potentials only chose its wavevectors and screened its stability.", "This first-order formula was chosen here over the full quasi-harmonic one because it matched measured expansions better, and this crystal may have been among those compared."]}, "values": {"mean_linear_thermal_expansion_at_300_K_by_PBEsol_in_10⁻⁶/K": 7.2, "mean_linear_thermal_expansion_from_300_to_1000_K_by_PBEsol_in_10⁻⁶/K": 8.0, "mean_Grüneisen_parameter_at_300_K_by_PBEsol": 1.5, "thermal_pressure_coefficient_at_300_K_by_PBEsol_in_MPa/K": 3.18, "Reuss_bulk_modulus_at_300_K_by_PBEsol_in_GPa": "143.8 (and 148.8 at 0 K without vibrations)", "heat_capacity_at_constant_pressure_at_300_K_by_PBEsol_in_J/(K·mol_of_atoms)": 21.9, "volume_at_300_K_with_vibrations_by_PBEsol_in_Å³_per_atom": "17.09 (and 16.95 without them)", "mean_linear_thermal_expansion_at_300_K_in_the_full_quasi-harmonic_approximation_by_PBEsol_in_10⁻⁶/K": 7.5, "share_of_the_positive_part_of_the_expansion_at_300_K_that_modes_with_a_negative_Grüneisen_parameter_cancel_by_PBEsol_in_%": 0}, "structure": {"cell": {"a": 3.329, "c": 14.432}, "sites": [["Hf", "4f", "1/3", "2/3", 0.585], ["Sn", "2c", "1/3", "2/3", 0.25], ["C", "2a", 0, 0, 0]], "relaxed_in": "r²SCAN", "starting_structure": "a calculated one from the Materials Project"}, "notes_on_the_results": {"notes": ["Thermal expansion, quasi-harmonic to first order, in the DFT code with PBEsol, after relaxing the crystal again in that method, to 16.95 Å³ per atom. The phonons are frozen waves at 2 special wavevectors, in supercells of up to 32 atoms, with the crystal pulled and pushed by up to 0.8%. The wavevectors were chosen by the learned potentials PET-OMAD and PET-MAD, which give 8.4 and 8.0 × 10⁻⁶/K for the mean coefficient, on structures that the potentials relaxed and DFT didn't. In our tests such a set typically missed a denser one's mean coefficient by 1%, and one time in ten by 4%.", "At 300 K the mean linear coefficient is 7.2 × 10⁻⁶/K. The mean coefficient is 4.9 at 100 K, 6.5 at 200 K, 7.6 at 400 K, 7.8 at 500 K, 8.1 at 700 K, 8.3 at 1000 K and 8.4 at 1300 K, and averages 8.0 from 300 to 1000 K. The modes and the stiffness are kept as at 0 K, so a real crystal's coefficient usually rises further when hot.", "At 300 K the coefficient is the mean Grüneisen parameter, 1.50, times the heat capacity, 2.11 J/(K cm³), over three times the bulk modulus, 146.5 GPa by Reuss's bound, all at the volume that zero-point motion gives at 0 K. The first two multiply to the thermal pressure coefficient, by which the pressure rises at fixed volume: 3.18 MPa/K. The full quasi-harmonic approximation, which lets the crystal soften as it swells and here, as a simplification, takes each frequency as a straight line in the strain, gives 7.5 × 10⁻⁶/K, which is no surer.", "The lowest third of the modes, at 101 cm⁻¹ on average and with 50% of their kinetic energy on Hf, have a Grüneisen parameter of 1.59, and add 2.9 × 10⁻⁶/K to the mean coefficient. For the middle third (153 cm⁻¹, 80% on Hf) those are 1.54 and 2.7, and for the highest (484 cm⁻¹, 74% on C) 1.31 and 1.6. In our test, a finer set of wavevectors typically moved such a parameter by under 0.1, but by up to 0.4, and a frequency by up to 6%. The electrons add 0.1 × 10⁻⁶/K to the mean coefficient. No mode at these wavevectors has a negative Grüneisen parameter.", "Zero-point motion changes the static crystal's volume by +0.38%, and warming to 300 K by a further +0.45%, which makes 17.09 Å³ per atom. That takes the bulk modulus from the static crystal's 148.8 GPa to 143.8. The heat capacity at 300 K is 21.7 J/(K·mol of atoms) at constant volume, and 21.9 at constant pressure. Of each, 0.3 is the electrons'.", "The calculated modes' frequencies follow, in cm⁻¹ at the volume of 0 K, with each one's Grüneisen parameter under an even pressure in brackets. At q = (1/4, 0, 1/2), which stands for 50.0% of the zone: 2 × 70 (1.73), 2 × 79 (1.34), 2 × 98 (1.79), 2 × 108 (1.20), 2 × 123 (1.99), 2 × 137 (1.25), 2 × 144 (1.40), 2 × 170 (1.60), 2 × 192 (1.65), 2 × 544 (1.14), 2 × 593 (1.11), 2 × 602 (1.09). At q = (1/4, 1/4, 1/2), which stands for 50.0% of the zone: 2 × 90 (1.84), 2 × 112 (1.53), 2 × 126 (1.26), 2 × 134 (1.57), 2 × 137 (1.82), 2 × 153 (1.48), 2 × 166 (1.54), 2 × 181 (1.65), 2 × 183 (1.57), 2 × 540 (1.18), 2 × 610 (1.10), 2 × 612 (1.22). Here q is in the reciprocal axes of the conventional cell.", "In DFT the crystal is stable at the wavevectors that were calculated, near the volume that zero-point motion gives it, and hasn't been tested elsewhere. The electrons are smeared by 0.25 eV, which can hide an instability that comes from states near the Fermi level. The crystal is stable throughout the zone in the learned potentials PET-OMAD, PET-MAD and PET-OMat, on structures that the potentials relaxed and DFT didn't. Left out are defects, melting and other changes of phase, and any anharmonicity beyond the modes' shift with strain."], "on_the_method": {"caveats": ["The wavevectors were chosen by the learned potentials PET-OMAD and PET-MAD, which give 8.4 and 8.0 × 10⁻⁶/K for the mean coefficient, on structures that the potentials relaxed and DFT didn't. In our tests such a set typically missed a denser one's mean coefficient by 1%, and one time in ten by 4%.", "For the middle third (153 cm⁻¹, 80% on Hf) those are 1.54 and 2.7, and for the highest (484 cm⁻¹, 74% on C) 1.31 and 1.6. In our test, a finer set of wavevectors typically moved such a parameter by under 0.1, but by up to 0.4, and a frequency by up to 6%."]}}, "run_times": {"this_calculation": ["PBEsol single point, 12 runs (8 atoms): from 3 s (98 k-points) to 10 s (900 k-points) on 4 vCPUs (AMD EPYC), summing to 1.7 min.", "PBEsol single point, 14 runs (32 atoms, 60 k-points): 35 s to 2.7 min each on 16 vCPUs, summing to 14 min.", "PBEsol relaxation, 2 runs (8 atoms, 5 steps): 7 s (363 k-points) and 13 s (900 k-points) on 4 vCPUs (AMD EPYC).", "The learned potential PET-OMAD, relaxation, and quasi-harmonic phonons in supercells (8-atom unit cell): 68 s on 4 vCPUs (AMD EPYC).", "The learned potential PET-MAD, relaxation, and quasi-harmonic phonons in supercells (8-atom unit cell): 83 s on 4 vCPUs (AMD EPYC).", "The learned potential PET-OMat, relaxation, and quasi-harmonic phonons in supercells (8-atom unit cell): 67 s on 4 vCPUs (AMD EPYC).", "Together these used 4.0 vCPU-hours."]}}